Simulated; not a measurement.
{"formula": "Sr3Sc2O6", "space_group": "I4/mmm", "property": "doping limits", "method": {"name": "r²SCAN supercells of the charged native defects, at one k-point, corrected for their size, and set against HSE06's band edges", "program": "VASP 6.6.1, with our DFT code for the band edges and the permittivity, and pydefect 0.10.1 for the correction", "known_error": "Where two crystals' limits differed by 0.75 eV or more, the one with the lower value had reached the higher measured carrier density in 26 of 26 p-type pairs, mostly against three oxides, and 36 of 47 n-type ones, and in wide gaps the limits can be too hopeful by 0.7 eV or more."}, "notes": ["The limits are from vacancies of Sr, Sc and O; interstitial Sr, Sc and O; the antisites O on Sr, O on Sc, Sr on O, Sc on O, Sc on Sr and Sr on Sc. Net charges are in brackets, with any spin. With its electrons paired, each is taken at its usual charges, or, if it has none, at growing charges of both signs, up to one that is too great for it, and beyond 4 only as far as its ions' full charges lead. Unpaired electrons are tried where one of those states has a level for them. A listed state needn't be the defect's stable one anywhere in the gap, and at a high charge may include carriers that the host traps beside it. The supercell has 99 atoms, and its images lie 12.2 Å apart. There, at one mean-value k-point, away from Γ, VASP relaxed 69 defect structures with PBEsol, and then, with r²SCAN, each defect's best at each charge that it held. A relaxation stops, often at its first step in the second functional, once it is predicted to gain under 4 meV more in the first or 8 meV in the second, and that gain is counted. One that runs out of steps may have up to 50 meV left. The size correction (after Kumagai and Oba) uses a static permittivity of 14 to 30 by axis.", "A limit is the Fermi level at which the first of these native defects costs nothing, and says nothing of whether a dopant dissolves or is shallow.", "The remaining notes are on the crystal's structure and ground state.", "The gap in r²SCAN is typically 20 to 30% too narrow, by our tests."], "caution": "Some of these results are doubtful; see the notes after them.", "values": {"host_band_gap_eV": 4.04, "p_type_limit_above_valence_band_eV": 0.43, "n_type_limit_below_conduction_band_eV": -0.08, "growth_for_these_limits": "the best for each doping", "are_only_lower_bounds": true}, "structure": {"cell": {"a": 4.056, "c": 20.066}, "sites": [["Sr", "2a", 0, 0, 0], ["Sr", "4e", 0, 0, 0.1811], ["Sc", "4e", 0, 0, 0.3986], ["O", "4e", 0, 0, 0.3013], ["O", "8g", 0, 0.5, 0.0826]], "relaxed_in": "r²SCAN", "starting_structure": "a calculated one, made by putting other elements into a structure from the Materials Project or the Crystallography Open Database and relaxing it with the learned potential PET-OMat"}, "ground_state": {"method": "r²SCAN", "program": "our DFT code", "energy_above_hull_meV_per_atom": 35, "magnetic_order": "none"}, "notes_on_the_results": {"notes": ["Aligned by the mean electrostatic potential, HSE06's valence-band top lies 0.74 eV below r²SCAN's, and its conduction-band bottom 0.31 eV above r²SCAN's, whose gap is 3.00 eV with the supercell's settings. The chemical potentials are bounded by the crystal's competing phases, calculated in our DFT code with r²SCAN at 0 K, and by O₂ at 1000 K and 1 bar, with free energies from CODATA and the NIST-JANAF tables. Any lower form of its own formula is ignored. These energies put the crystal 35 meV per atom above its competing phases of other formulas, so it is taken as level with them, which narrows the chemical potentials' range or fixes them.", "p-type limit: 0.43 eV, counted from the valence-band top into the gap. With the Fermi level there, the O vacancy (2+) costs nothing. This is with chemical potentials, counted from the elements at 0 K, of −4.85 eV for Sr, −8.14 eV for Sc and −1.10 eV for O, in equilibrium with O₂ gas at 1000 K and 1 bar, solid SrO from the Materials Project and solid SrSc₂O₄ from the Materials Project.", "In that growth, with the Fermi level at the valence-band top, the formation energies, in the order in which the donors would pin it, are −0.85 eV for the O vacancy (2+), −0.14 eV for Sc on Sr (+), 0.12 eV for Sc on O (5+), 0.51 eV for interstitial Sc (3+), 0.49 eV for interstitial Sr (2+), 1.02 eV for Sr on O (4+), 2.67 eV for Sc on O (4+, spin 1/2), 3.15 eV for Sr on O (3+, spin 1/2), 5.16 eV for Sc on O (3+), 2.01 eV for the O vacancy (+, spin 1/2) and 5.78 eV for Sr on O (2+). Around the O vacancy (2+), its 2 nearest Sc (at first 2.06 Å away) move about 0.1 Å outwards.", "n-type limit: −0.08 eV, counted from the conduction-band bottom into the gap, and so inside the band. Only with the Fermi level there would interstitial O (2−) cost nothing. In a gap this wide, the error in that edge leaves it open whether n-type doping is hindered. This is with chemical potentials, counted from the elements at 0 K, of 0.00 eV for Sr, −0.86 eV for Sc and −5.95 eV for O, in equilibrium with elemental Sr, solid SrO from the Materials Project and solid SrSc₂O₄ from the Materials Project.", "In that growth, with the Fermi level at the conduction-band bottom, the formation energies, in the order in which the acceptors would pin it, are 0.17 eV for interstitial O (2−), 1.22 eV for the Sr vacancy (2−), 2.78 eV for O on Sr (4−), 2.16 eV for the Sc vacancy (3−), 4.14 eV for O on Sc (5−), 5.91 eV for O on Sc (4−, spin 1/2), 1.76 eV for Sr on Sc (−), 7.72 eV for O on Sc (3−), 7.08 eV for O on Sr (2−), 11.52 eV for O on Sc (2−, spin 1/2), 6.52 eV for Sc on O (−, spin 1) and 14.08 eV for O on Sc (−). Interstitial O (2−) has 2 Sc at 1.97 Å and 1 Sr at 2.65 Å.", "HSE06 often falls short in a gap this wide. DD-RSH-CAM, a hybrid whose exact exchange follows the crystal's screening in r²SCAN, puts the band edges 5.5 eV apart, by our DFT code and without spin–orbit coupling. In oxides that is often 0.5 eV or more too wide. With its edges in place of HSE06's, the same defects would give a p-type limit of 1.45 eV and an n-type limit of 0.36 eV. In our tests on four oxides and nitrides, published n-type limits lay within about 0.2 eV of DD-RSH-CAM's, and three p-type ones between the two hybrids'.", "O on Sr (2+), O on Sr (+), O on Sc (+) and the Sc vacancy (2−) are left out, since each doesn't hold that charge here, and takes electrons from the valence band or from distant atoms. Sc on O (+), Sr on O (2−), Sr on O (−), Sc on O (3−) and Sc on O (2−) are left out, since each doesn't hold that charge here, and gives electrons to the conduction band or to distant atoms. Whether a defect holds a charge was tested only in PBEsol or r²SCAN, so a state that is left out might be held with the Fermi level between r²SCAN's band edge and HSE06's. Both limits lie beyond r²SCAN's own band edges, so such a state could pin the Fermi level sooner. A hole or an electron in a wide orbital that is made of a band's own states is taken to move with that band's edge from r²SCAN to HSE06. The formation energies above include that change, which is 0.31 eV for Sc on O (−, spin 1).", "A self-trapped electron in the perfect crystal, which isn't counted here, costs nothing with the Fermi level perhaps 0.25 eV below the conduction-band bottom, so by this method it pins the Fermi level there first."]}, "run_times": {"this_property": ["Our DFT code, r²SCAN single point (11 atoms, 64 k-points): 7 s on 4 vCPUs (AMD EPYC).", "Our DFT code, HSE06 single point with band energies (11 atoms, 49 k-points, bands at 2 k-points): 30 s on 16 vCPUs (AMD EPYC).", "Our DFT code, r²SCAN single point with band energies (11 atoms, 147 k-points, bands at 4 k-points): 10 s on 4 vCPUs (AMD EPYC).", "Our DFT code, r²SCAN DFPT Γ-point phonons, permittivity and Born charges with their ground state (11 atoms, 64 k-points, further k-points of its own for the field's response): 15 s on 16 vCPUs (AMD EPYC).", "pydefect, finite-size charge corrections, 93 runs: 2 to 4 s each on 4 vCPUs, summing to 3.6 min.", "Our DFT code, r²SCAN DFPT permittivity and Born charges with their ground state (11 atoms, 64 k-points, further k-points of its own for the field's response): 16 s on 4 vCPUs (AMD EPYC).", "Our DFT code, RPA@r²SCAN dielectric matrix at one q-point with its ground state (11 atoms, 9 k-points, 689 empty bands, 150 eV screening cutoff): 10 s on 16 vCPUs (AMD EPYC).", "Our DFT code, DD-RSH-CAM single point (11 atoms, 49 k-points): 17 s on 16 vCPUs (AMD EPYC).", "Our DFT code, DD-RSH-CAM's screened stand-in single point with band energies (11 atoms, 49 k-points, bands at 2 k-points): 41 s on 16 vCPUs (AMD EPYC).", "Its runs, timed or not, include those on the perfect crystal, and any on an element, but not those behind its hull of competing phases."]}}